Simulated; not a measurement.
{"formula": "La2Bi4O9", "space_group": "C2", "property": "refractive index and optical absorption", "method": {"name": "r²SCAN by independent particles, moved to HSE06's gap, without excitons, local fields, phonons or spin–orbit coupling", "program": "dft", "known_error": "In our tests on 54 crystals with direct gaps over 1.2 eV, it missed the refractive index measured below the gap by 3% on average, while Abbe numbers were about a quarter too high, and absorption near the edge was often only half the measured."}, "notes": ["If p, d or f levels of Bi form a band edge, spin–orbit coupling mixes them, which can brighten a weak or forbidden transition, though not one that parity forbids, and can shrink the spread between polarisations. r²SCAN misplaces the f levels of La, so the transitions from or to them are unreliable.", "The onsets share the error of HSE06's gap. In our tests on 150 semiconductors to which it gave 1 to 4 eV, HSE06 missed the measured gap by 0.3 eV on average, and was up to about 1 eV too narrow in ionic ones.", "Coordinates of k are in the reciprocal axes of the conventional cell.", "The remaining notes are on the crystal's structure and ground state.", "The gap in r²SCAN is typically 20 to 30% too narrow, by our tests."], "caution": "Some of these results are doubtful; see the notes after them.", "values": {"refractive_index_at_long_wavelengths": 2.32, "electronic_permittivity": 5.37, "refractive_index_at_589_nm": 2.44, "refractive_index_at_589_nm_by_polarisation": {"perpendicular to the bc plane": 2.39, "along b": 2.45, "along c": 2.49}, "birefringence_at_long_wavelengths": 0.066, "birefringence_at_589_nm": 0.103, "abbe_number": null, "onset_of_direct_absorption_at_1_per_μm_eV": 2.95, "onset_above_band_gap_eV": 0.39, "onset_of_direct_absorption_at_10_per_μm_eV": 3.65, "direct_absorption_at_589_nm_per_μm": 0, "efficiency_of_an_ideal_solar_cell_0.5_μm_thick_by_direct_absorption_percent": 6.7}, "structure": {"cell": {"a": 18.259, "b": 4.041, "c": 6.92, "beta": 97.52}, "sites": [["La", "4c", 0.2437, 0, 0.751], ["Bi", "4c", 0.0774, 0.5328, 0.8745], ["Bi", "4c", 0.0857, 0.997, 0.347], ["O", "2a", 0, 0.9271, 0], ["O", "4c", 0.1024, 0.9452, 0.6813], ["O", "4c", 0.1066, 0.5106, 0.2102], ["O", "4c", 0.1959, 0.4992, 0.9106], ["O", "4c", 0.2016, 0.0071, 0.3874]], "relaxed_in": "r²SCAN", "starting_structure": "a calculated one from the Alexandria database"}, "ground_state": {"method": "r²SCAN", "program": "dft", "energy_above_hull_meV_per_atom": 58, "magnetic_order": "none"}, "notes_on_the_results": {"notes": ["Every transition is moved up by 0.59 eV, which makes the least direct gap 2.67 eV, as in HSE06. The band gap in HSE06 is 2.56 eV, and without phonons nothing is absorbed between the two.", "The transition across r²SCAN's least direct gap, at the zone-boundary point k = (0.5, 0.5, −0.5), is weak: its Kane energy 2|p|²/m is 0.06 eV, as a mean over polarisations. The first transition at that point whose mean Kane energy is 1 eV or more lies 0.76 eV higher.", "Some polarisation reaches 1 per μm at 2.67 eV, and at 2.97 eV all of them do, a spread of 0.30 eV. The first polarisation lies at 32° from a and the last at 6° from a, 38° apart. In between, the strongest absorption falls back to 1.4 per μm, at 2.94 eV.", "Up to 10 eV, the mean ε₂, smoothed, has a peak of 7.3 at 7.4 eV.", "The mean index rises by 0.1184 from 656 to 486 nm, for an Abbe number of 12.2, which doesn't count, since the crystal absorbs at or near those wavelengths.", "Sunlight (AM1.5G) offers 5.5 mA/cm² above the band gap of 2.56 eV, of which a film 500 nm thick on a mirror, with no reflection at its front, absorbs 3.2 by direct transitions. With only the radiative loss of a perfect absorber with that gap, a film's efficiency would be 6.7%.", "Spin–orbit coupling, which is left out, narrows the least direct gap by 0.07 eV, and may move the onsets by as much."]}, "run_times": {"this_property": ["HSE06 single point with band energies (15 atoms, 48 k-points, bands at 1 k-point): 82 s on 16 vCPUs (Intel Xeon).", "r²SCAN single point with independent-particle optics, 2 runs (15 atoms, 80 k-points): 39 s (1 k-point for the optics, 47 empty bands) and 7.6 min (76 empty bands) on 4 vCPUs (AMD EPYC).", "Together these used 55 vCPU-minutes."]}}